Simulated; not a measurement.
{"formula": "CoRh2IrO8", "space_group": "P2/m", "property": "optical response and colour of a metal", "method": {"name": "r²SCAN+U (U = 2.3 eV on Co)", "program": "dft", "known_error": "In our tests on 21 metals, its reflectance near 633 nm missed the measured one by 4 percentage points in the median, but by 19 to 28 in copper, TiN and AuAl₂, and in an earlier test by 38 in VN."}, "notes": ["The spectrum is that of independent particles, without local fields or spin–orbit coupling. The free electrons' damping isn't calculated, but taken as 0.1 eV. The transitions between bands are smeared by 0.1 eV, and their lifetimes, which would smooth peaks and dips, are left out.", "A reflectance is a flat surface's at normal incidence, and the colour is that of its mirror reflection in daylight. They and ε are means over polarisations. The film is free-standing and has that mean ε, and the sunlight is AM1.5G. The sphere is far smaller than the wavelength, and a value for a range is a mean over photon energy. The dip is the lowest clear local minimum from 390 to 750 nm, and its place is only rough.", "These are the figures of the magnetic order that is given, and can change much with that order. The plasma energy and colour can be far off if the moments are false.", "The lowest plasmon is taken as the first energy at which ε₁ rises through zero with an ε₂ under 2, or under 5 if that zero is sharp. The strongest peak of energy loss can lie far higher. Over 8 eV ε₁ often grazes zero, so the plasmon can be many eV wide, and another zero could have counted. Its energy hasn't been tested against measurement.", "The remaining notes are on the crystal's structure and ground state.", "r²SCAN+U can choose the wrong magnetic order, or give one to a crystal that really has none."], "caution": "The crystal's structure or ground state is in some doubt; see the notes after the results.", "values": {"unscreened_plasma_energy_of_free_electrons_eV": 2.22, "least_unscreened_plasma_energy_over_polarisations_eV": 1.76, "polarisation_of_plasmon_and_onset": "in the direction in which the crystal conducts best", "lowest_plasmon_eV": 9.96, "interband_onset_eV": null, "reflectance_percent": {"450 nm": 31, "550 nm": 30, "633 nm": 23, "650 nm": 22}, "permittivity_at_633_nm": {"ε1": 5.0, "ε2": 4.4}, "dip_in_reflectance": {"wavelength_nm": 670, "reflectance_percent": 22}, "interband_ε2": {"0.5 eV": 33, "0.75 eV": 24, "1 eV": 19, "1.25 eV": 7.7, "1.5 eV": 6.5, "2 eV": 4.4, "3 eV": 6.4, "5 eV": 6.5}, "colour_CIELAB": {"L*": 60, "a*": -5, "b*": -3, "C*": 6}, "sunlight_absorbed_by_an_opaque_piece_percent": 63, "daylight_through_a_10_nm_film_percent": 54, "width_of_hyperbolic_range_eV": 0.0, "absorption_of_a_small_sphere_in_water_um2_per_um3": {"400 to 700 nm": 13, "700 to 1350 nm": 13}, "mean_interband_ε2_from_800_to_2500_nm": 17}, "structure": {"cell": {"a": 4.442, "b": 6.079, "c": 4.457, "beta": 90.07}, "sites": [["Co", "1a", 0, 0, 0], ["Rh", "2l", 0.5, 0.2452, 0.5], ["Ir", "1b", 0, 0.5, 0], ["O", "2m", 0.298, 0, 0.6964], ["O", "2n", 0.3006, 0.5, 0.6958], ["O", "4o", 0.1913, 0.2446, 0.1877]], "relaxed_in": "r²SCAN+U (U = 2.3 eV on Co)", "starting_structure": "a calculated one from the Alexandria database"}, "ground_state": {"method": "r²SCAN+U", "program": "dft", "energy_above_hull_meV_per_atom": 14, "magnetic_order": "ferrimagnetic"}, "notes_on_the_results": {"notes": ["The free electrons' plasma energy is 2.22 eV (2.8 at 45° from c, 1.9 along b and 1.8 at 45° from a). The plasmon is given for light polarised in the direction in which the crystal conducts best. That polarisation's ε₁ first rises through zero at 1.47 eV, but with an ε₂ of 3.7 that is too damped to count as a plasmon. With such a loss a zero counts only if its width is under a fifth of its energy, and this one's width is 0.46 eV. The lowest zero that is sharp, or has little loss, is the plasmon at 9.96 eV.", "Up to 8 eV, the mean ε₂ of the transitions between bands has local peaks of 7.6 at 2.7 eV, 8.5 at 4.6 eV and 9.8 at 6.1 eV. For light polarised in the direction in which the crystal conducts best, the ε₂ of the transitions between bands is already over 1 at 0.3 eV, the lowest energy that is looked at, so no onset is given. A clear window, in which it stays under 1 just above the plasmon, is looked for only where the plasmon lies under 5 eV.", "At 633 nm, depending on the polarisation, the reflectance runs from 20 to 24%, a contrast of 4 points.", "Between 0.5 and 5 eV, a small sphere of it in water absorbs with its most prominent peak at 1.33 eV, where its cross-section for each volume is 20 μm² per μm³ and ε is −2.8 + 4.5i for the polarisation that absorbs most. By 5 eV that cross-section has risen further, to 39. The sphere's plasmon needs ε₁ near −3.5 and a small ε₂.", "From 0.3 eV, the lowest energy that is looked at, to 0.89 eV, ε₁ is negative for one polarisation and positive for another, and that is the widest of several such stretches. But to count as hyperbolic it has to be larger in size than ε₂ in both, and no such range is 0.05 eV wide. Within that stretch it comes nearest at 0.35 eV, where ε is −47 + 48i at 44° from a and 16 + 46i at 44° from c.", "The remaining notes are on the crystal's structure and ground state.", "The crystal's structure is within 0.1 Å of space group Cmmm.", "The crystal's relaxation began in space group Cmmm with 12 atoms in the primitive cell, and didn't keep that symmetry.", "The crystal comes out as a metal with its U, which suits insulators: a U favours moments, and an order of charges or orbitals that would open a gap can be missed."]}, "run_times": {"this_property": ["r²SCAN+U single point with independent-particle optics (12 atoms, 756 k-points, 62 empty bands, k·p interpolation between the k-points, spin-polarised): 65 min on 16 vCPUs (AMD EPYC)."]}}